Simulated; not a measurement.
{"formula": "FeCu2", "space_group": "I4/mmm", "property": "electric field gradients and quadrupole couplings", "method": {"name": "r²SCAN", "program": "dft", "known_error": "In our tests on 74 crystals, none a known magnet or with a U, 83 quadrupole couplings lay typically 10% from the measured ones, but small ones can be far off, and in four salts with nearly degenerate d orbitals Fe's Mössbauer splittings were mostly 1.6 to 3 times too large."}, "notes": ["The gradients are for atoms at rest. Vzz is the tensor's principal value of largest size. A coupling is the size of eQVzz/h, for the isotope's tabulated quadrupole moment Q (Stone, IAEA, INDC(NDS)-0833, 2021).", "The gradients are those of the magnetic state, whose order, uneven filling of the orbitals or slight distortion can give a site a gradient or an asymmetry that the structure's symmetry forbids. Where it makes a site's atoms differ, the largest is given. An NQR line leaves out the hyperfine field of that order, which would split it.", "The remaining notes are on the crystal's structure and ground state.", "r²SCAN puts the magnetic metals Cr, Fe and Co too low in energy beside many of their compounds, so one that has been made can seem unstable, most of all where that element is among its competing phases.", "r²SCAN can give a metal moments that are too large, or that the real one lacks, and can choose the wrong order."], "caution": "Some of these results are doubtful; see the notes after them.", "structure": {"cell": {"a": 2.517, "c": 11.052}, "sites": [["Fe", "2a", 0, 0, 0], ["Cu", "4e", 0, 0, 0.3317]], "relaxed_in": "r²SCAN", "starting_structure": "a calculated one from the Alexandria database"}, "values": {"sites": {"Fe": {"Vzz_1e21_V_per_m2": 6.03, "asymmetry": 0.0}, "Cu": {"Vzz_1e21_V_per_m2": -0.57, "asymmetry": 0.0, "Vzz_axis": "along c", "isotope": "63Cu", "quadrupole_coupling_size_MHz": 3.03, "highest_NQR_line_MHz": 1.51}}}, "ground_state": {"method": "r²SCAN", "program": "dft", "energy_above_hull_meV_per_atom": 100, "magnetic_order": "ferromagnetic"}, "notes_on_the_results": {"notes": ["By Löwdin's projections, Cu's d orbitals hold 9.76 electrons, and dxy + dx²−y² − (dxz + dyz)/2 − dz² is +0.01, with z along the axis of Vzz. These counts move charge from anions to cations, so they compare only between sites with like neighbours, and to about 0.03 electron. A positive imbalance makes Vzz more positive, but uneven p orbitals, which aren't counted, often outweigh it.", "At Fe, a coarser mesh of k-points may change the gradient by up to a quarter, or by 0.04 × 10²¹ V/m² where it is small."]}, "run_times": {"this_property": ["r²SCAN single point with electric field gradients, 2 runs (3 atoms, spin-polarised): 30 s (11,979 k-points) and 79 s (30,375 k-points) on 16 vCPUs.", "r²SCAN single point (3 atoms, 6,400 k-points, spin-polarised): 1.9 min on 4 vCPUs (Intel Xeon).", "Together these used 37 vCPU-minutes."]}}